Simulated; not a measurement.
{"formula": "SrSnO3", "space_group": "Imma", "property": "point defect", "of": {"defect": "Sr on Sn's site"}, "method": {"name": "HSE06 supercell at one k-point, with the atoms relaxed from where r²SCAN left them after a search in PBEsol, and corrected for its size, with r²SCAN's changes of energy in a larger supercell of 130 atoms", "program": "VASP 6.6.1, with our DFT code for the band gap and the permittivities, and pydefect 0.10.1 for the correction", "known_error": "This sort of defect wasn't checked systematically, but donors' levels deeper than 0.1 eV were 0.3 eV from measured ones on average, and anion vacancies' 0.5 eV; it binds localised holes less deeply than our study in r²SCAN, by up to 2 eV in the widest gaps; those tests had no larger supercell and no relaxation in the hybrid."}, "notes": ["Charges from +2 to −2 were calculated, in a supercell of 60 atoms whose images lie 9.9 Å apart. There, at one mean-value k-point, away from Γ, VASP relaxed 33 defect structures with PBEsol, and then, with r²SCAN, the best at each charge that the defect held. A relaxation stops, often at its first step in the second functional, once it is predicted to gain under 4 meV more in the first or 8 meV in the second, and that gain is counted. One that runs out of steps may have up to 50 meV left. The size correction (after Kumagai and Oba) uses a static permittivity of 13 to 22 by axis.", "Each charge's spin was chosen at a k-point that splits degenerate levels, and in PBEsol unless another came close there, so a higher one may be the true one. This Sr has no valence electron left to give once the defect's charge is −2, so at 0 the further holes are on the host's atoms. Only the nearest neighbours are listed, so longer bonds may be left out.", "The remaining notes are on the crystal's structure and ground state.", "The gap in r²SCAN is typically 20 to 30% too narrow, by our tests."], "caution": "Some of these results are doubtful; see the notes after them.", "structure": {"cell": {"a": 5.717, "b": 8.051, "c": 5.763}, "sites": [["Sr", "4e", 0, 0.25, 0.4927], ["Sn", "4a", 0, 0, 0], ["O", "4e", 0, 0.25, 0.9268], ["O", "8g", 0.25, 0.0402, 0.25]], "relaxed_in": "r²SCAN", "starting_structure": "a calculated one from the Materials Project"}, "values": {"host_band_gap_eV": 3.47, "stable_charges": [2, 1, 0, -2], "further_charges_may_be_stable": true, "transition_levels": [{"charges": "+2/+1", "above_valence_band_eV": 0.31, "below_conduction_band_eV": 3.16}, {"charges": "+1/0", "above_valence_band_eV": 0.73, "below_conduction_band_eV": 2.74}, {"charges": "0/-2", "above_valence_band_eV": 1.03, "below_conduction_band_eV": 2.44}]}, "ground_state": {"method": "r²SCAN", "program": "our DFT code", "energy_above_hull_meV_per_atom": 0, "magnetic_order": "none"}, "notes_on_the_results": {"notes": ["The perfect crystal gains by a distortion that a defect or a carrier set off in another calculation, so it is probably unstable at 0 K, and these numbers are for the undistorted form.", "VASP then relaxed the perfect cell and six of the defect's structures in HSE06, on the same lattice. The perfect cell's atoms hardly moved. The valence-band top is the perfect cell's highest level, moved by r²SCAN's step from its k-point to the true top, and the gap of 3.5 eV is HSE06's by our DFT code. These values leave out spin–orbit coupling, which hardly changes the ground state's gap.", "With r²SCAN, VASP also relaxed the states that are stable or nearly so in a larger supercell, of 130 atoms whose images lie 12.7 Å apart, and corrected them likewise. That changed their energies by +0.03 eV at 0, −0.08 eV at −1 and −0.15 eV at −2. HSE06 wasn't run in that cell, and its energies at those charges are given the same changes.", "As the Fermi level rises through the gap, the defect's charge goes from +2 to +1, then 0, then −2. (+2/+1) lies 0.31 eV above the valence-band top and 3.16 eV below the conduction-band bottom. (+1/0) lies 0.73 eV above the valence-band top and 2.74 eV below the conduction-band bottom. (0/−2) lies 1.03 eV above the valence-band top and 2.44 eV below the conduction-band bottom. It takes more than one electron at once, but there the charge −1 lies 0.03 eV higher, so near that a negative U isn't shown.", "Counting from the valence-band top, the study from r²SCAN's energies, in the same gap, has (0/−1) unsettled at 0.56 eV; (−1/−2) at 1.44 eV. That study's energy at a charge of −1 isn't plain r²SCAN's, whose self-interaction tends to spread a carrier. The trapped hole's energy is taken from its orbital, as calculated in the same structure without that carrier.", "At a charge of −2, it has 6 O at 2.28 Å, where Sn had 6 O at 2.06 Å. At a charge of 0, it has 6 O at 2.23 to 2.38 Å, where Sn had 6 O at 2.06 Å, and one O atom has moved 1.7 Å off its site, and two O have formed a bond of 1.47 Å. At a charge of +1, with one unpaired electron and 89% of the atoms' spin on two O, it has 6 O at 2.22 to 2.37 Å, where Sn had 6 O at 2.06 Å, and one O atom has moved 1.7 Å off its site, and two O have formed a bond of 1.46 Å. At a charge of +2, with two unpaired electrons and 89% of the atoms' spin on four O, it has 6 O at 2.20 to 2.44 Å, where Sn had 6 O at 2.06 Å, and one O atom has moved 2.1 Å off its site, and two O have formed a bond of 1.32 Å.", "The defect's own relaxation in HSE06 gained 0.52 eV at +2, 0.42 eV at +1, 0.06 eV at 0, 0.01 eV at −1 and 0.01 eV at −2. With self-interaction taken out, the study in r²SCAN traps a hole 1.44 eV from the valence-band top, at a charge of −1. Methods can differ by half an eV or more on such a carrier, even on one structure.", "The following capture's numbers are only for information, and aren't settled, since one of its two states isn't counted as stable. At a charge of 0 the defect can capture an electron from the conduction-band bottom, which frees 2.40 eV. Its luminescence isn't settled, since with the atoms held the charge of −1 didn't stay on the defect, so these numbers are only for information. The atoms then rearrange, by 13.1 amu^½ Å in mass-weighted distance, and give 3.38 eV to phonons, which is more than that, so it gives off no light. Of that relaxation, 0.22 eV is the correction for the cell's size, mostly for the ions' polarisation beyond it. The motion and its forces are only those within the cell. An atom moves by 1.5 Å or more, so that distance is too long if a like site lies nearer. By the forces that set off that motion, the phonons' mean energy is 16 meV, and so the Huang–Rhys factor is 214. The two states' parabolas cross 0.07 eV up, which is the classical barrier to capture without light. Any error in HSE06's gap passes into these energies. This capture is at the level (0/−1), 1.07 eV above the valence-band top and 2.40 eV below the conduction-band bottom. That isn't among the levels above, since the state at a charge of −1 misses being stable by 0.03 eV where it comes nearest. In that state, with one unpaired electron and 89% of the atoms' spin on two O, it has 6 O at 2.27 to 2.37 Å, where Sn had 6 O at 2.06 Å.", "At a charge of +2 and 0 at least one starting structure didn't settle, or rearranged the whole cell, and is left out.", "HSE06 often makes so wide a gap too narrow, by a few tenths of an eV or, in the widest, by over 2 eV, so levels may lie further from one edge or both than is given, and one just inside the true gap may be missed.", "Another form of this crystal is 4 meV per atom lower, so this one may be unstable to a distortion that this supercell can't hold."]}, "run_times": {"this_property": ["Our DFT code, r²SCAN single point (10 atoms, 4×4×4 k-mesh): 7 s on 4 vCPUs (AMD EPYC).", "Our DFT code, HSE06 single point with band energies (10 atoms, 4×4×4 k-mesh, bands at 1 k-point): 32 s on 16 vCPUs (AMD EPYC).", "Our DFT code, r²SCAN single point with band energies (10 atoms, 5×5×5 k-mesh, bands at 4 k-points): 8 s on 4 vCPUs (AMD EPYC).", "Our DFT code, r²SCAN DFPT Γ-point phonons, permittivity and Born charges with their ground state (10 atoms, 5×5×5 k-mesh, further k-points of its own for the field's response): 25 s on 16 vCPUs (AMD EPYC).", "pydefect, finite-size charge corrections, 40 runs: 2 to 3 s each on 4 vCPUs, summing to 1.7 min.", "Its runs, timed or not, include those on the perfect crystal, and the semilocal search for the defect's structures."]}}